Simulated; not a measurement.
{"formula": "Rb2BaCdBr6", "space_group": "P2_1/c", "property": "orbital make-up of the electronic states", "method": {"name": "r²SCAN+rVV10, with Löwdin's projections of the states", "program": "our DFT code", "known_error": "In our tests on 61 crystals, our DFT code and VASP agreed within 0.05 eV on a centre and 1 point on a share nine times in ten, but another choice of orbitals often changes a share by 10 to 60% of itself, and typically moves a centre by 0.1 eV, or by 0.3 for an early metal's d and 0.7 for a metal's p."}, "notes": ["Our DFT code projects the states on free atoms' orbitals, made orthogonal by Löwdin's method, and our own script averages over energy, so counts and shares are approximate.", "A shell's centre is the mean energy of the middle 80% of its filled states, over all its element's atoms, and its marks are the means around their 10% and 90% points. Its count includes its share of the bonds, so a formally empty shell has one too.", "In our tests against measurement (in arXiv:1505.05245 and arXiv:2007.11150), r²SCAN put the d states of Zn and Cd 1.6 to 3.2 eV too high.", "Energies are from the valence-band top, and states are counted down to −17 eV. A shell may have gaps between its marks, so its centre is a mean and needn't be a level. Weight in a distant band can pull a mark far out, and the centre too.", "The shares of the highest filled and the lowest empty state are means over any states that are degenerate with them. Those within 0.3 eV can differ, since a flatter band nearby can outweigh that state.", "The empty d shell of Ba is projected on for the shares, and not for the counts.", "The d shell of Ba is wide enough to take in part of the neighbours' states, so its weight in the filled states can be too high.", "These states are calculated without spin–orbit coupling, which would split Ba 5p, Br 4p and Rb 4p.", "The remaining notes are on the crystal's structure and ground state.", "The gap of a halide in r²SCAN+rVV10 is typically 25 to 35% too narrow, by our tests."], "caution": "Some of these results are doubtful; see the notes after them.", "structure": {"cell": {"a": 7.71, "b": 8.31, "c": 13.587, "beta": 123.58}, "sites": [["Rb", "4e", 0.2861, 0.085, 0.7543], ["Ba", "2a", 0, 0, 0], ["Cd", "2d", 0.5, 0, 0.5], ["Br", "4e", 0.1614, 0.0265, 0.2694], ["Br", "4e", 0.2545, 0.6754, 0.0524], ["Br", "4e", 0.3883, 0.2097, 0.0556]], "relaxed_in": "r²SCAN+rVV10", "starting_structure": "a calculated one from the Alexandria database"}, "values": {"filled_shells": {"Rb 4p": {"electrons_per_atom": 6.0, "centre_eV": -8.79, "lower_mark_eV": -8.8, "upper_mark_eV": -8.7}, "Ba 5p": {"electrons_per_atom": 6.0, "centre_eV": -10.9, "lower_mark_eV": -11.6, "upper_mark_eV": -10.9}, "Cd 4d": {"electrons_per_atom": 10.0, "centre_eV": -6.66, "lower_mark_eV": -6.7, "upper_mark_eV": -6.6}, "Br 4p": {"electrons_per_atom": 5.7, "centre_eV": -0.72, "lower_mark_eV": -2.0, "upper_mark_eV": -0.1}}, "shares_within_0.3_eV_of_the_valence_band_top_percent": {"Br 4p": 97, "Ba 5d": 1, "Cd 4d": 1, "the rest": 1}, "shares_within_0.3_eV_of_the_conduction_band_bottom_percent": {"Ba 5d": 18, "Br 4p": 16, "the rest": 66}, "shares_of_the_highest_filled_state_percent": {"Br 4p": 97, "Cd 4d": 2, "the rest": 1}, "shares_of_the_lowest_empty_state_percent": {"Br 4p": 11, "the rest": 88}}, "ground_state": {"method": "r²SCAN+rVV10", "program": "our DFT code", "energy_above_hull_meV_per_atom": 57, "magnetic_order": "none"}, "notes_on_the_results": {"notes": ["The highest energy at which Rb 4p holds most of the states is −8.72 eV, and the next band begins 1.95 eV above that. The highest energy at which Ba 5p holds most of the states is −10.87 eV, and the next band begins 2.00 eV above that.", "The rest of the states lies in shells that aren't named, such as most elements' outer s, or in no orbital, as between the atoms. At the conduction-band bottom it is so large that the named shells are a poor description. Most metals' empty p shells aren't projected on, so their neighbours' counts and shares take in part of that weight."]}, "run_times": {"this_property": ["Our DFT code, r²SCAN+rVV10 single point with density of states, 2 runs (20 atoms, 36 k-points, 280-point k-mesh for the density of states): 61 to 76 s each on 16 vCPUs (Intel Xeon).", "Of these, the runs added for the analysis of the shells (methods run: r²SCAN+rVV10) used 16 vCPU-minutes.", "Of these, the runs added for the analysis of the band edges (methods run: r²SCAN+rVV10) used 20 vCPU-minutes.", "A calculation may also rest on runs that weren't added for it."]}}